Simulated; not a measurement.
{"formula": "MgFeP2O7", "space_group": "P-1", "property": "relaxed structure and formation energy", "method": {"name": "r²SCAN+U (U = 2.5 eV on Fe)", "program": "dft", "known_error": "On oxides and halides with a U in our tests, it missed measured formation enthalpies by 0.03 eV per atom and volumes by 1% on average. Its competing phases and elements may have used any of our builds. Put on one zero, their energies agreed within 0.13 meV per atom in nine of ten, but about one magnetic run in fifty ended in another state."}, "notes": ["A learned potential took the relaxation's first steps, and DFT finished it. No distortion of lower symmetry was looked for, except any that an order of spins or orbitals brings, so the crystal may be unstable against one.", "The hull is built from a list of measured and predicted phases of these elements, in the same method. Most of those were relaxed by a learned potential and then loosely by DFT, which in a few left the potential's cell as it was.", "The energies of the metals with a U, and of O₂, F₂ and Cl₂, each have a shift that is fitted to measured formation enthalpies.", "A label such as P1 counts that element's sites, in the structure's order.", "The formation energy is relative to hcp Mg, Fe's fitted energy, black P (measured enthalpies usually start from red P or else from white P, which lies higher) and O₂'s fitted energy.", "The relaxed crystal is itself among the listed phases, one from the Materials Project.", "Its gap is called direct or indirect in the zone of the magnetic cell, which is twice as large as the crystal's primitive cell and folds its bands.", "In our tests on oxides, the gap in r²SCAN with a U missed measured ones by 0.5 eV on average, and was about as often too wide as too narrow.", "r²SCAN+U can choose the wrong magnetic order, or give one to a crystal that really has none."], "caution": "Some of these results are doubtful; see the notes after them.", "values": {"formation_energy_eV_per_atom": -2.551, "energy_above_hull_meV_per_atom": 0, "band_gap_eV": 3.61, "gap_is_direct": true, "least_direct_gap_eV": 3.61, "density_g_per_cm3": 3.48, "volume_Å3_per_atom": 11.01, "magnetic_order": "antiferromagnetic", "kind_of_order_is_decided_in_this_method": true, "net_moment_μB_per_formula_unit": 0.0, "dimensions_of_bonding": 3, "is_polar": false, "nearest_neighbours_Å": {"P–O": 1.51, "Fe–O": 1.98, "Mg–O": 2.04}, "neighbours": {"Mg": "6 O at 2.04 to 2.15 Å [MgO₆ octahedron, angles 77 to 111°]", "Fe": "5 O at 1.98 to 2.20 Å", "P1 and P2": "4 O at 1.51 to 1.59 Å", "O1": "1 P at 1.52 Å and 2 Mg at 2.04 and 2.15 Å", "O2, O3, O5 and O7": "1 P at 1.52 to 1.53 Å, 1 Mg at 2.04 to 2.11 Å and 1 Fe at 2.08 to 2.20 Å", "O4": "1 P at 1.51 Å and 1 Fe at 1.98 Å (P–O–Fe 147°)", "O6": "2 P at 1.59 Å (147° apart)"}, "shortest_distances_of_other_pairs_Å": {"Mg–Fe": 3.17, "Mg–Mg": 3.29}, "lowest_mixture_of_other_formulas": [{"formula": "Fe2P2O7", "space_group": "P2_1/c", "share_of_atoms": 0.5, "formation_energy_eV_per_atom": -2.231, "structure_is_from": "the Materials Project"}, {"formula": "Mg2P2O7", "space_group": "P2_1/c", "share_of_atoms": 0.5, "formation_energy_eV_per_atom": -2.866, "structure_is_from": "the Materials Project"}], "energy_above_that_mixture_meV_per_atom": -3}, "structure": {"cell": {"a": 5.495, "b": 6.365, "c": 7.343, "alpha": 82.12, "beta": 86.42, "gamma": 72.25}, "sites": [["Mg", "2i", 0.1707, 0.3442, 0.3487], ["Fe", "2i", 0.2384, 0.8435, 0.8028], ["P", "2i", 0.2763, 0.8016, 0.3879], ["P", "2i", 0.3067, 0.3182, 0.908], ["O", "2i", 0.1092, 0.649, 0.4314], ["O", "2i", 0.1245, 0.0422, 0.3309], ["O", "2i", 0.1406, 0.549, 0.8294], ["O", "2i", 0.1918, 0.1356, 0.8887], ["O", "2i", 0.3892, 0.3145, 0.1029], ["O", "2i", 0.4319, 0.7201, 0.2084], ["O", "2i", 0.4577, 0.7785, 0.544]], "relaxed_in": "r²SCAN+U (U = 2.5 eV on Fe)", "before_relaxation": {"source": "a calculated one from the Materials Project", "space_group": "P-1", "cell": {"a": 5.583, "b": 6.438, "c": 7.417, "alpha": 82.31, "beta": 86.72, "gamma": 72.01}, "sites": [["Mg", "2i", 0.1694, 0.3433, 0.3481], ["Fe", "2i", 0.2422, 0.8417, 0.8001], ["P", "2i", 0.2756, 0.8005, 0.3866], ["P", "2i", 0.3101, 0.3173, 0.9064], ["O", "2i", 0.1114, 0.6477, 0.4315], ["O", "2i", 0.1227, 0.0408, 0.3298], ["O", "2i", 0.1438, 0.5485, 0.829], ["O", "2i", 0.1994, 0.1357, 0.8822], ["O", "2i", 0.3884, 0.312, 0.1026], ["O", "2i", 0.4278, 0.7182, 0.2067], ["O", "2i", 0.4574, 0.7792, 0.5416]]}}, "notes_on_the_results": {"notes": ["Through its 6 O, Mg shares edges with 1 Mg and 2 Fe, and corners with 6 P. Through its 5 O, Fe shares edges with 2 Mg, and corners with 5 P. Through its 4 O, P1 shares corners with 4 Mg, 2 Fe and 1 P (P–O–P 147°). Through its 4 O, P2 shares corners with 2 Mg, 3 Fe and 1 P (P–O–P 147°).", "Another structure of this formula, one from the Materials Project in space group P2_1/c, lies 8 meV per atom above the crystal.", "Occupations of the d shells' natural orbitals, out of 1 for each spin, with U = 2.5 eV on Fe: Fe, majority 1.00 × 3, 0.99 × 2 and minority 0.99, 0.11, 0.06, 0.04, 0.03.", "The electrons with a U may settle in several states, and this is the lowest that a search found in this cell."]}, "run_times": {"relaxation_and_ground_state": ["The learned potential PET-OMat, first guess at the structure, which DFT may not use (22 atoms): 9 s on 4 vCPUs (AMD EPYC).", "r²SCAN+U single point, 26 runs (spin-polarised): from 7 s (22 atoms, 32 k-points, light settings) to 50 s (22 atoms, 168 k-points) on 16 vCPUs, summing to 5.8 min.", "r²SCAN+U single point, 4 runs (22 atoms, 24 k-points, light settings): from 10 s to 26 s (spin-polarised) on 4 vCPUs (AMD EPYC), summing to 72 s.", "r²SCAN+U search for the lowest filling of the orbitals (22 atoms, 12 k-points, spin-polarised, light settings): 70 s on 4 vCPUs (AMD EPYC).", "r²SCAN+U search for the lowest filling of the orbitals (44 atoms, 8 k-points, spin-polarised, light settings): 14 s on 16 vCPUs (AMD EPYC).", "r²SCAN+U relaxation (22 atoms, 48 k-points, spin-polarised, 6 steps): 22 s on 16 vCPUs (AMD EPYC).", "r²SCAN+U single point with band energies, 2 runs (44 atoms, 84 k-points, spin-polarised): 52 s (bands at 14 k-points) and 87 s (bands at 107 k-points) on 16 vCPUs (AMD EPYC).", "Together these used 2.5 vCPU-hours."]}}